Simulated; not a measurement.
{"formula": "K3Ag2NiCl9", "space_group": "P-3m1", "property": "altermagnetism and spin splitting", "method": {"name": "r²SCAN+U+rVV10 (U = 2.4 eV on Ni)", "program": "dft", "known_error": "Its classing of a given order agreed with a second analysis for all 137 antiferromagnets in our tests, so it is as sure as the calculated order and structure."}, "notes": ["The remaining notes are on the crystal's structure and ground state.", "r²SCAN+U+rVV10 can choose the wrong magnetic order, or give one to a crystal that really has none."], "caution": "The crystal's structure or ground state is in some doubt; see the notes after the results.", "values": {"is_altermagnet": false, "largest_spin_moment_within_a_sphere_μB": 1.56}, "structure": {"cell": {"a": 6.994, "c": 8.594}, "sites": [["K", "1a", 0, 0, 0], ["K", "2d", "1/3", "2/3", 0.3397], ["Ag", "2d", "1/3", "2/3", 0.8284], ["Ni", "1b", 0, 0, 0.5], ["Cl", "3e", 0.5, 0, 0], ["Cl", "6i", 0.1599, 0.8401, 0.66]], "relaxed_in": "r²SCAN+U+rVV10 (U = 2.4 eV on Ni)", "starting_structure": "a calculated one from the Alexandria database"}, "ground_state": {"method": "r²SCAN+U+rVV10", "program": "dft", "energy_above_hull_meV_per_atom": 35, "magnetic_order": "antiferromagnetic"}, "notes_on_the_results": {"notes": ["In the calculated order, spins are parallel out to 6.99 Å, and opposed in all of the Ni–Ni pairs at 8.59 Å and in all at 11.08 Å. The real crystal's pattern can be another.", "It isn't an altermagnet, since a translation takes one spin's atoms to the other's, which makes the two spins' bands the same at every k-point. None of the orders that were searched is one.", "The remaining notes are on the crystal's structure and ground state.", "The ground state's Fermi level lies about 0.5 eV below a gap of about 1.6 eV, with 4 holes between them for every 30 atoms.", "The crystal comes out as a metal with its U, which suits insulators: a U favours moments, and an order of charges or orbitals that would open a gap can be missed."]}}